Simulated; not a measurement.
{"formula": "C11H15N3O2", "space_group": "C2/c", "property": "Bader charges", "method": {"name": "r²SCAN+rVV10, with Bader's analysis of the density", "program": "our DFT code", "known_error": "In our tests on over 100 crystals, our DFT code's and VASP's mean charges of an element differed by 0.01 e in the median, and by about 0.3 e at most, in perchlorates, where our DFT code's match a calculation with all the electrons."}, "notes": ["Sites are numbered by element in the order of the structure's list, and are given only where an element's atoms differ by 0.05 e or more.", "A Bader charge is not an oxidation state: in a salt it's usually smaller, and in an alloy it also counts how the atoms share the space.", "Our own script averages the atoms' charges, and gives any maximum of the density on a bond between two like atoms of a non-metal or metalloid to those atoms.", "The remaining notes are on the crystal's structure and ground state.", "In a crystal of molecules, the gap in r²SCAN+rVV10 was typically 35 to 45% narrower than by G₀W₀ in our tests."], "values": {"mean_charges_e": {"C": 0.5, "H": 0.05, "O": -1.21, "N": -1.29}, "charges_of_unlike_sites_e": {"C1": -0.07, "C2": -0.02, "C3": 1.15, "C4": 1.01, "C5": 0.33, "C6": 0.32, "H1": 0.06, "H2": 0.06, "H3": 0.02, "H4": 0.06, "H5": 0.03, "H6": 0.05, "H7": 0.05, "H8": 0.09, "N1": -1.33, "N2": -1.27}, "mean_basin_volumes_Å3": {"C": 8.4, "H": 6.4, "O": 17.1, "N": 12.4}}, "structure": {"cell": {"a": 18.085, "b": 8.108, "c": 7.123, "beta": 94.2}, "sites": [["C", "4e", 0, 0.0485, 0.25], ["C", "8f", 0.0632, 0.1306, 0.2008], ["C", "8f", 0.063, 0.307, 0.2288], ["C", "8f", 0.1172, 0.0342, 0.1089], ["C", "8f", 0.1201, 0.4229, 0.7301], ["C", "8f", 0.199, 0.3319, 0.2821], ["H", "4e", 0, 0.9141, 0.25], ["H", "8f", 0.072, 0.3859, 0.6387], ["H", "8f", 0.1082, 0.1006, 0.6226], ["H", "8f", 0.1153, 0.3709, 0.8705], ["H", "8f", 0.1707, 0.3751, 0.676], ["H", "8f", 0.1949, 0.2101, 0.345], ["H", "8f", 0.2273, 0.4153, 0.3843], ["H", "8f", 0.2315, 0.3233, 0.1594], ["O", "8f", 0.1662, 0.0854, 0.0144], ["N", "4e", 0, 0.3883, 0.25], ["N", "8f", 0.1253, 0.3982, 0.2337]], "relaxed_in": "r²SCAN+rVV10", "starting_structure": "a measured one from the Crystallography Open Database"}, "ground_state": {"method": "r²SCAN+rVV10", "program": "our DFT code", "energy_above_hull_meV_per_atom": 205, "magnetic_order": "none"}, "notes_on_the_results": {"notes": ["The remaining notes are on the crystal's structure and ground state.", "Its volume ends 7% smaller than in the measured structure from which it began. The calculation leaves out thermal and zero-point expansion."]}, "run_times": {"this_property": ["Our DFT code, r²SCAN+rVV10 single point with Bader charges (62 atoms, 72 k-points): 15 s on 16 vCPUs (AMD EPYC)."]}}